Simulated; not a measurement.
{"series": "Capture at the levels of As_Si–V_Si in 4H-SiC", "what_changes": "the charge", "about": "These values are gathered from the members' own records, and the series may have further members that aren't given here. A pair of members is compared in the methods that have both. The methods disagree on it if two put it in opposite orders, each by more than any stated margin, and it's otherwise too close to tell if one is within that margin. Signs are counted likewise. A percentage is null where the mean size is within the margin. Agreement between methods doesn't show that they're right.", "quantities": [{"quantity": "the level above the valence band, in eV", "methods_and_checks": ["DFT, in supercells of 120 to 224 sites, with the screened hybrid HSE06, r²SCAN with 1/ε∞ of exact exchange (DD-r²SCAN), the middle-range hybrid HISS and plain r²SCAN. Each has its own band edges and its own curves, along the line between the two charges' minima. A small v is a vacancy. HSE06's levels passed their lab check, missing 55 measured ones, mostly in Si, Ge and GaN, by 0.13 eV on average (10% of the gap), while HISS's and r²SCAN's failed it. HSE06's differences within a host missed by 0.14 eV, nearly their own mean size, its only three in oxides were about 0.4 eV too shallow, and no gate oxide or silicon nitride was checked."], "members": [{"member": "(+2/+1)", "note": "It lies on the hexagonal site of Si and the quasi-cubic site of Si. Its own record has further notes.", "HSE06": 0.56, "DD-r²SCAN": 0.7, "HISS": 0.5, "r²SCAN": 0.49}, {"member": "(+1/0)", "note": "It lies on the hexagonal site of Si and the quasi-cubic site of Si.", "HSE06": 1.53, "DD-r²SCAN": 1.61, "HISS": 1.54, "r²SCAN": 1.33}], "agreement": {"margin": 0.03, "all methods": {"on_each_member's_sign": {"disagree": 0}, "on_each_pair's_order": {"disagree": 0}}, "DD-r²SCAN against HSE06": {"on_each_member's_sign": {"disagree": 0}, "on_each_pair's_order": {"disagree": 0}, "mean_difference": 0.11, "mean_absolute_difference_as_percent_of_the_mean_size": 10.5, "mean_absolute_difference_in_changes_between_members_as_percent_of_their_mean_size": 6.2}, "HISS against HSE06": {"on_each_member's_sign": {"disagree": 0}, "on_each_pair's_order": {"disagree": 0}, "mean_difference": -0.025, "mean_absolute_difference_as_percent_of_the_mean_size": 3.3, "mean_absolute_difference_in_changes_between_members_as_percent_of_their_mean_size": 7.2}, "r²SCAN against HSE06": {"on_each_member's_sign": {"disagree": 0}, "on_each_pair's_order": {"disagree": 0}, "mean_difference": -0.135, "mean_absolute_difference_as_percent_of_the_mean_size": 12.9, "mean_absolute_difference_in_changes_between_members_as_percent_of_their_mean_size": 13.4}}}, {"quantity": "the mean of the two charges' relaxation energies, in eV", "methods_and_checks": ["DFT, in supercells of 120 to 224 sites, with the screened hybrid HSE06, r²SCAN with 1/ε∞ of exact exchange (DD-r²SCAN), the middle-range hybrid HISS and plain r²SCAN. Each has its own band edges and its own curves, along the line between the two charges' minima. A small v is a vacancy. These missed their lab check: 20 in HSE06, mostly in GaN, were too large by 0.17 eV on average (53% of their mean), as an offset and not a factor, though changes within a host were good to 28%."], "members": [{"member": "(+2/+1)", "note": "It lies on the hexagonal site of Si and the quasi-cubic site of Si. Its own record has further notes.", "HSE06": 0.34, "DD-r²SCAN": 0.35, "HISS": 0.38, "r²SCAN": 0.3}, {"member": "(+1/0)", "note": "It lies on the hexagonal site of Si and the quasi-cubic site of Si.", "HSE06": 0.37, "DD-r²SCAN": 0.38, "HISS": 0.43, "r²SCAN": 0.33}], "agreement": {"margin": 0.03, "all methods": {"on_each_member's_sign": {"disagree": 0}, "on_each_pair's_order": {"agree": 0, "disagree": 0}}, "DD-r²SCAN against HSE06": {"on_each_member's_sign": {"disagree": 0}, "on_each_pair's_order": {"agree": 0, "disagree": 0}, "mean_difference": 0.01, "mean_absolute_difference_as_percent_of_the_mean_size": 2.8, "mean_absolute_difference_in_changes_between_members_as_percent_of_their_mean_size": null}, "HISS against HSE06": {"on_each_member's_sign": {"disagree": 0}, "on_each_pair's_order": {"agree": 0, "disagree": 0}, "mean_difference": 0.05, "mean_absolute_difference_as_percent_of_the_mean_size": 14.1, "mean_absolute_difference_in_changes_between_members_as_percent_of_their_mean_size": null}, "r²SCAN against HSE06": {"on_each_member's_sign": {"disagree": 0}, "on_each_pair's_order": {"agree": 0, "disagree": 0}, "mean_difference": -0.04, "mean_absolute_difference_as_percent_of_the_mean_size": 11.3, "mean_absolute_difference_in_changes_between_members_as_percent_of_their_mean_size": null}}}, {"quantity": "the classical barrier to capturing a hole, in eV, where the level is in the gap and the curves give one under 2.5", "methods_and_checks": ["DFT, in supercells of 120 to 224 sites, with the screened hybrid HSE06, r²SCAN with 1/ε∞ of exact exchange (DD-r²SCAN), the middle-range hybrid HISS and plain r²SCAN. Each has its own band edges and its own curves, along the line between the two charges' minima. A small v is a vacancy. These missed their lab check: half of 16 in HSE06 were 0.12 to 2.3 eV where the measured activation energy is under 0.09, so a high one doesn't show that the real capture is slow."], "members": [{"member": "(+2/+1)", "note": "It lies on the hexagonal site of Si and the quasi-cubic site of Si. Its own record has further notes.", "HSE06": 0.04, "HISS": 0.01, "r²SCAN": 0.03}, {"member": "(+1/0)", "note": "It lies on the hexagonal site of Si and the quasi-cubic site of Si. HSE06's, DD-r²SCAN's and HISS's rest on an extended curve."}]}]}